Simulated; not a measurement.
{"formula": "Y3UZr2N6", "space_group": "C2/m", "property": "magnetic ground state among collinear orders", "method": {"name": "r²SCAN", "program": "dft", "known_error": "On compounds of Ce, Yb and the actinides in our tests, it told rightly whether a magnet has a net moment or is an antiferromagnet in 29 of 41, and gave moments to 30 of 43 that have no magnetic order. Its competing phases and elements may have used any of our builds. Put on one zero, their energies agreed within 0.13 meV per atom in nine of ten, but about one magnetic run in fifty ended in another state."}, "notes": ["The moments are spins alone, and a site's is that within a sphere whose radius is about 0.4 of its atom's shortest bond.", "The values with spin–orbit coupling rest on a further run, with no atom moved and the spins started along c. All the others leave it out. A small change in an actinide's spin doesn't show that the coupling matters little.", "A partly filled 5f shell has several states in r²SCAN, and a calculation can end in one that is up to 0.1 eV per atom above the lowest, with another gap and another ranking of the magnetic orders. In our tests, r²SCAN's volumes for metals with moments on uranium ran from 4% too small to 7% too large. In our tests against measurement, r²SCAN bound U₂N₃ too strongly, by 0.12 to 0.15 eV per atom, though it had UN's formation energy right.", "The moments on uranium are the spins alone, without the orbital moment, which opposes the spin and is usually as large or larger. The real moments on uranium, and their order, may be quite different, and in many such metals they vanish.", "The fillings of the 5f orbitals in these states weren't compared, so some of the difference between them may not be a coupling of the spins.", "DFT can miss strong correlation in the 5f bands of uranium, so the real states at the Fermi level may be quite different.", "r²SCAN can give a metal moments that are too large, or that the real one lacks, and can choose the wrong order."], "caution": "Some of these results are doubtful; see the notes after them.", "structure": {"cell": {"a": 5.835, "b": 10.118, "c": 5.858, "beta": 109.23}, "sites": [["Y", "2a", 0, 0, 0], ["Y", "4g", 0, 0.3309, 0], ["U", "2d", 0, 0.5, 0.5], ["Zr", "4h", 0, 0.1666, 0.5], ["N", "4i", 0.2459, 0, 0.7286], ["N", "8j", 0.2426, 0.3345, 0.7316]], "relaxed_in": "r²SCAN", "starting_structure": "a calculated one from the Alexandria database"}, "values": {"magnetic_order": "antiferromagnetic", "kind_of_order_is_decided_in_this_method": true, "net_moment_μB_per_formula_unit": 0.0, "site_moments_μB": {"U": [0.85, -0.85]}, "with_spin_orbit": {"sizes_of_spin_moments_μB": {"U": 0.63}}, "without_it_on_the_same_k_points": {"sizes_of_spin_moments_μB": {"U": 0.85}}, "list_of_orders": [{"order": "the ground state's order (spins opposed in 2/3 of the U–U pairs at 5.83 Å, all at 5.86 Å and none at 6.77 Å)", "energy_meV_per_magnetic_atom": -17.9}, {"order": "spins opposed in 2/3 of the U–U pairs at 5.83 Å, none at 5.86 Å and none at 6.77 Å", "energy_meV_per_magnetic_atom": -11.8}, {"order": "spins opposed in 2/3 of the U–U pairs at 5.83 Å, all at 5.86 Å and all at 6.77 Å", "energy_meV_per_magnetic_atom": -10.8}, {"order": "spins opposed in 2/3 of the U–U pairs at 5.83 Å, none at 5.86 Å and all at 6.77 Å", "energy_meV_per_magnetic_atom": -6.0}, {"order": "parallel spins (0.7 μB on U)", "energy_meV_per_magnetic_atom": 0}]}, "ground_state": {"method": "r²SCAN", "program": "dft", "energy_above_hull_meV_per_atom": 19}, "notes_on_the_results": {"notes": ["By their coarse meshes of k-points, the list's energies can be several meV off.", "Spins are opposed in 2/3 of the U–U pairs at 5.84 Å and in all at 5.86 Å. The spins form alternating (1 1 −1) layers, 4.3 Å apart.", "This is the lowest state found from seven collinear starts. The list's distances and energies, per U, are from rougher runs with fewer k-points, on the structure relaxed from parallel spins. With the two compared states relaxed and with the full k-points, this state lies 21 meV per U below parallel spins. The list leaves out further states, from −3.1 up."]}}